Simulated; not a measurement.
{"formula": "Li2ZnGe", "space_group": "F-43m", "property": "spin–orbit splittings at the band edges", "method": {"name": "r²SCAN with spin–orbit coupling", "program": "dft", "known_error": "In our tests on 11 semiconductors with no atom heavier than tellurium, r²SCAN's split-off energies were typically 5% under the measured ones (in Carrier and Wei, arXiv:cond-mat/0403409), while its gaps are usually too narrow, and its spin splittings have had only one test against measurement (Sakano et al., arXiv:1205.3005)."}, "notes": ["The bands, and so the gap, were made self-consistent with spin–orbit coupling, with no atom moved.", "The remaining notes are on the crystal's structure and ground state.", "A real form can lie above another if it is made at high pressure or temperature. DFT can also misrank two forms, as r²SCAN puts rutile above anatase, and hcp Co above bcc."], "caution": "The crystal's structure or ground state is in some doubt; see the notes after the results.", "values": {"r²SCAN_gap_without_the_coupling_eV": 0.29, "r²SCAN_gap_with_the_coupling_eV": 0.22, "valence_top_at": "Γ", "conduction_bottom_at": "X", "valence_split_off_energy_eV": 0.19, "valence_spin_splitting_meV": 0, "conduction_spin_splitting_meV": 0, "conduction_spin_splitting_coefficient_α_eV_Å": "under 0.05"}, "structure": {"cell": {"a": 6.099}, "sites": [["Li", "4a", 0, 0, 0], ["Li", "4c", 0.25, 0.25, 0.25], ["Zn", "4b", 0.5, 0.5, 0.5], ["Ge", "4d", 0.75, 0.75, 0.75]], "relaxed_in": "r²SCAN", "starting_structure": "a measured one from the Crystallography Open Database"}, "ground_state": {"method": "r²SCAN", "program": "dft", "energy_above_hull_meV_per_atom": 25, "magnetic_order": "none"}, "notes_on_the_results": {"notes": ["Without the coupling, the valence edge at Γ is a threefold level. With it, the edge there is fourfold, counting spins, and a twofold level lies 194 meV lower, which is the split-off energy.", "Without the coupling, the conduction edge isn't a threefold level that lies clear of the other bands, so it gets no split-off energy.", "Spins at the valence edge: the band's two branches lie within 1 meV of each other. At Γ the level is fourfold, or nearly, so no one linear coefficient describes it.", "Spins at the conduction edge: the band's two branches lie within 1 meV of each other. Near X they have no splitting that is linear in k, or one with a coefficient under 0.05 eV Å. The fit gives about 0.041, which is too small to be resolved here.", "The remaining notes are on the crystal's structure and ground state.", "The crystal lies 25 meV per atom above another structure of this formula, one from the Materials Project in space group P-3m1.", "In r²SCAN, a gap as narrow as this crystal's is often half the real one, or less."]}, "run_times": {"this_property": ["r²SCAN+SOC single point with band energies (4 atoms, 7×7×7 k-mesh, with a search for the band edges over many further k-points): 5 s on 4 vCPUs (AMD EPYC)."]}}